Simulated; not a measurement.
{"formula": "SrTiO3", "space_group": "Imma", "property": "core-level shift in X-ray photoemission", "of": {"line": "Ti 2p", "reference": "titanium, in space group 194"}, "method": {"name": "r²SCAN without spin–orbit coupling, with a core electron taken out of one atom in a supercell of 80 atoms, and the valence electrons relaxed (ΔSCF). Our own script subtracts the reference crystal's result", "program": "VASP 6.6.1, with our DFT code and pydefect 0.10.1 for a charged supercell's images", "known_error": "In our tests on 16 lines of oxides with a gap, 11 shifts were 0.4 to 1.5 eV above the measured ones, by 1.1 on average, and the others, which were Ti's and those of the narrow-gap Bi₂O₂Se, were up to 0.8 below them."}, "notes": ["The hole leaves the supercell charged. The screening part includes a correction of +0.37 eV for its periodic images, with the electrons' permittivity of 5.6 to 5.7 that our DFT code gives in r²SCAN.", "Counted from the valence band's top, as the known error's measurements of such crystals are too, a shift tells as much of that top as of the atom's charge. Counted from the Fermi level, as most spectra are, the line would lie higher by up to that top's real distance from the conduction band. The top is r²SCAN's, whose error differs between kinds of state, so a small shift between two crystals with unlike tops may be the functional's.", "A positive shift is a higher binding energy than the reference's. The initial-state part is from the level's depth in the ground state, and the screening part is positive where the hole is screened less well than in the reference. Satellites, vibrations and surfaces are left out.", "The level's depth is from the crystal's own cell, and the screening part from two runs of the supercell with the same settings, with the hole and without. There the hole's atom is a species of its own, and the others may have softer PAW files.", "The reference was calculated at its measured structure.", "The remaining notes are on the crystal's structure and ground state.", "The gap in r²SCAN is typically 20 to 30% too narrow, by our tests."], "values": {"binding_energy_from_the_valence_band_top_eV": 455.41, "binding_energy_shift_eV": 1.61, "initial_state_part_eV": -0.16, "screening_part_eV": 1.77, "counted_from": "the valence band's top", "reference_counted_from": "the Fermi level"}, "structure": {"cell": {"a": 5.522, "b": 7.805, "c": 5.53}, "sites": [["Sr", "4e", 0, 0.25, 0.5003], ["Ti", "4a", 0, 0, 0], ["O", "4e", 0, 0.25, 0.0228], ["O", "8g", 0.25, 0.5115, 0.25]], "relaxed_in": "r²SCAN", "starting_structure": "a calculated one from the Open Quantum Materials Database"}, "measured": ["The measured binding energy of the core level of its Ti atoms is 455.95 eV, for the 2p3/2 line, counted from the valence band's top, by x-ray photoemission, on a Nb-doped single crystal, for the crystal whose published structure has space group Pm-3m (Chambers et al., arXiv:1006.1378, 2010)."], "ground_state": {"method": "r²SCAN", "program": "our DFT code", "energy_above_hull_meV_per_atom": 0, "magnetic_order": "none"}, "notes_on_the_results": {"notes": ["The remaining notes are on the crystal's structure and ground state.", "The crystal's relaxation began in space group Pnma with 20 atoms in the primitive cell, and ended within 0.03 Å of the higher symmetry of space group Imma."]}, "run_times": {"this_property": ["Our DFT code, r²SCAN DFPT permittivity and Born charges with their ground state (10 atoms, 144 k-points, further k-points of its own for the field's response): 12 s on 16 vCPUs (AMD EPYC).", "pydefect, image-charge correction: 2 s on 4 vCPUs (AMD EPYC).", "Its runs, timed or not, include those on its reference."]}}